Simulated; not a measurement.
{"property": "XPS core-level shifts at a defect", "host": "zinc-blende ZnSe", "formula": "ZnSe", "space_group": "F-43m", "defect": "In on a site of Zn next to a vacancy of Se", "symbol": "In_Zn–v_Se(-1)", "charge": -1, "series": ["Core-level shifts of In in zinc-blende ZnSe", "Core-level shifts of the host's atoms around a guest on a site of Zn next to a vacancy of Se in zinc-blende ZnSe"], "method": "Every value is calculated by DFT, and not measured, in the plane-wave PAW program VASP 6.6.1. The cell has 216 sites, on a lattice from r²SCAN in our DFT code, with one mean-value k-point, a cutoff of 320 eV, a finer grid for the density than usual and the PAW files In_d, Se_GW and Zn. The start is the lowest state of this charge in an earlier search of many sites, shapes and spins, in r²SCAN and HSE06. Its relaxation is in the meta-GGA r²SCAN, as a closed shell. That state's bonds, charges and core levels are used to choose at most three atoms, within 5.5 Å of the defect. On that structure, r²SCAN, the screened hybrid HSE06 and the GGA PBEsol give each one's binding energy as the difference of two total energies (ΔSCF), without and with a whole core hole. Its electron leaves the cell, the valence electrons relax, and the atoms and the other core electrons are held. The hole has no spin, and there is no spin–orbit coupling. Such an energy holds a constant of the PAW file, so only its shift is given, from a reference in the same supercell. Our own code aligns each cell with the perfect one by its far atoms' core levels, and takes out the potential of a charged defect's images, as Kumagai and Oba's point charges (Phys. Rev. B 89, 195205) in the crystal's calculated static permittivity. Bader charges are from critic2, with the smooth valence density summed in the whole density's basins, so they can differ from all-electron ones. The warm-ups start from neutral atoms' density, which in a charged cell draws a harmless warning from VASP's mixer (BRMIX).", "definitions": "A positive shift is to a higher binding energy. It's that between two peaks of one sample, with one Fermi level, in the limit of few defects. A defect that moves the Fermi level also moves all the peaks together, which isn't counted. A charged defect's own potential is counted, with no screening by free carriers or by a nearby defect of the other sign. The initial-state part is from the Kohn–Sham core level in the ground state, and the screening part is the rest, which is negative where the electrons screen the hole better than at the reference. The final state is the one that an SCF with a closed shell reached, and there are no satellites, widths or intensities. Few atoms lie beside a dilute defect, so a shift doesn't show that its peak could be seen. A small v is a vacancy.", "lab_check": "This method missed its lab check, whose mark was a mean miss of 25%. On 36 shifts of a host's atom with one or two known bonds changed, r²SCAN's mean miss was 0.63 eV, or 56% of the measured shifts' mean size (59% in HSE06 and 52% in PBEsol). Of the 34 that were measured at 0.3 eV or more, it gave 33 the right sign and 1 almost no shift, but it gave the smaller shift of Si–H in silicon the wrong sign. All are lines of O, C, Si, Ge or As, so no metal's line was checked, and none was measured at a lone defect in a bulk crystal. They are of the same bond at a surface, at an interface or in a film, where its strain, screening and charge differ. Our shift was too large in 13 of the 14 where our defect was charged (mostly O–H), and too small in 15 of the 22 where it was neutral. On 6 shifts between two forms of a guest, mostly in heavily doped or implanted samples, r²SCAN's mean miss was 2.55 eV (89%), with every sign right. Most of that miss is from two shifts in SiO₂ between forms of opposite charge, which it made about 2.5 times too large.", "known_error": "In our tests in r²SCAN, a cell about twice as large moved 35 shifts at 16 charged defects by a mean 0.02 eV (1.5% of their mean size) and at most 0.08, and 12 shifts at 6 neutral ones by a mean 0.04 eV (6%) and at most 0.15, at a deep defect in silicon. A cutoff of 600 eV with harder PAW files for the light elements moved 20 shifts by a mean 0.01 eV (0.7%). Like atoms' core levels in the perfect cells differ by up to 0.04 eV, and mostly by under 0.01, so a shift of under 0.1 eV means little. Searching 61 defects again, with three times the random moves, found a lower state at 7 of their 183 stable charges (4%).", "lines": [{"line": "In 3d", "atom": "In1", "which": "the defect's own In", "neighbours_in_r²SCAN": "3 Zn at 2.73 to 3.24 Å and 3 Se at 2.79 to 3.05 Å", "Bader_charge_in_r²SCAN_e": 0.64, "against": "the line of In_Zn(+1) in the same crystal", "shift_eV": {"r²SCAN": -1.45, "HSE06": -1.46, "PBEsol": -1.35}, "agreement_between_methods": "The three methods agree on the sign. They span 0.11 eV, or 8% of their mean size.", "parts_in_r²SCAN_eV": {"initial_state": -1.35, "screening": -0.1}, "alignment_and_images_included_in_r²SCAN_eV": -0.53, "reference_sites_in_r²SCAN": [{"neighbours": "4 Se at 2.59 Å", "Bader_charge_e": 1.12}]}, {"line": "Zn 2p", "atom": "Zn2", "which": "the Zn whose bonds the defect changes most, or one of several such, which is on or near a site of its own, 2.0 Å from the nearest part of the defect", "neighbours_in_r²SCAN": "1 Zn at 2.48 Å and 3 Se at 2.51 to 2.90 Å", "Bader_charge_in_r²SCAN_e": 0.45, "against": "the line of Zn in the perfect crystal", "shift_eV": {"r²SCAN": -0.75, "HSE06": -0.78, "PBEsol": -0.72}, "agreement_between_methods": "The three methods agree on the sign. They span 0.06 eV, or 8% of their mean size.", "parts_in_r²SCAN_eV": {"initial_state": -0.52, "screening": -0.23}, "alignment_and_images_included_in_r²SCAN_eV": -0.23, "reference_sites_in_r²SCAN": [{"neighbours": "4 Se at 2.45 Å", "Bader_charge_e": 0.8}]}, {"line": "Se 3d", "atom": "Se6", "which": "the Se whose bonds the defect changes most, or one of several such, which is on or near a site of its own, 2.5 Å from the nearest part of the defect", "neighbours_in_r²SCAN": "3 Zn at 2.44 to 2.45 Å and 1 In at 2.79 Å", "Bader_charge_in_r²SCAN_e": -0.83, "against": "the line of Se in the perfect crystal", "shift_eV": {"r²SCAN": -0.56, "HSE06": -0.57, "PBEsol": -0.53}, "agreement_between_methods": "The three methods agree on the sign. They span 0.04 eV, or 7% of their mean size.", "parts_in_r²SCAN_eV": {"initial_state": -0.44, "screening": -0.12}, "alignment_and_images_included_in_r²SCAN_eV": -0.23, "reference_sites_in_r²SCAN": [{"neighbours": "4 Zn at 2.45 Å", "Bader_charge_e": -0.8}]}], "structure_in_r²SCAN": {"shape": "One In lies between the sites, with 3 Zn at 2.73 to 3.24 Å and 3 Se at 2.79 to 3.05 Å. A 4-fold site of Se is empty, 1.60 Å from the In. A 4-fold site of Zn is empty, 1.07 Å from the In. The two empty sites are 2.45 Å apart. Of the host's other atoms, these have drawn together: Zn–Zn from 4.01 to 2.48 Å.", "largest_force_eV_per_Å": 0.02, "triplet_above_the_closed_shell_at_this_structure_and_k_point_eV": 1.27, "nearest_and_most_shifted_atoms": {"columns": "atom, x, y and z (Å from the defect's middle), Bader charge (e), and initial-state shift (eV; In 3d, Se 3d and Zn 2p) from its own site in the perfect crystal, or for one of the defect's own atoms from its reference", "rows": ["In1 0.031 0.029 -0.388 +0.64 -1.35", "Zn2 -0.207 1.521 2.466 +0.45 -0.52", "Zn3 1.544 -0.231 2.466 +0.46 -0.51", "Se4 -1.951 -1.950 0.833 -0.82 -0.42", "Zn5 1.947 1.949 -0.729 +0.64 -0.18", "Se6 -2.157 0.735 -1.969 -0.83 -0.44", "Se7 0.734 -2.158 -1.970 -0.83 -0.43", "Se8 3.317 -1.946 0.995 -0.81 -0.43", "Se9 -1.948 3.321 0.996 -0.81 -0.46", "Zn10 -0.775 2.138 -3.403 +0.79 -0.28", "Zn11 2.139 -0.781 -3.403 +0.79 -0.28", "Se12 3.375 3.371 0.828 -0.81 -0.19", "Zn13 -3.428 -3.433 -0.472 +0.80 -0.25", "Zn14 -3.476 -0.731 2.303 +0.79 -0.37", "Zn15 -0.737 -3.477 2.302 +0.79 -0.37", "Se16 3.573 0.655 -2.015 -0.80 -0.30", "Se17 -2.153 0.674 3.800 -0.81 -0.49", "Se18 0.670 -2.159 3.802 -0.81 -0.49"]}, "references": {"In_Zn(+1)": "One In lies on a 4-fold site of Zn, with 4 Se at 2.59 Å."}, "primitive_cell_Å": ["2.8333 -2.8333 0.0000", "-2.8333 0.0000 -2.8333", "2.8333 2.8333 0.0000"], "supercell_matrix": [[-3, 0, 3], [-3, 0, -3], [-3, -6, -3]], "nearest_image_Å": 17}, "run_times": ["r²SCAN relaxation in VASP, with core levels and a triplet's single point, 2 runs (215 to 216 atoms): 1,630 to 2,565 s each on 16 vCPUs (AMD EPYC, Intel Xeon).", "r²SCAN relaxation of the perfect cell in VASP, with core levels (216 atoms): 1,270 s on 16 vCPUs (AMD EPYC).", "r²SCAN single point in VASP, and its Bader charges in critic2, 3 runs (215 to 216 atoms): 890 to 1,257 s each on 16 vCPUs (AMD EPYC, Intel Xeon).", "r²SCAN single points without a core hole and with each, in VASP, from a semilocal warm-up, 4 runs (215 to 216 atoms): 1,303 to 3,579 s each on 16 vCPUs (AMD EPYC, Intel Xeon).", "HSE06 single point without a core hole, in VASP, from a semilocal warm-up, 3 runs (215 to 216 atoms): 5,813 to 6,090 s each on 16 vCPUs (Intel Xeon).", "HSE06 single point with a core hole, in VASP, from a semilocal warm-up, 6 runs (215 to 216 atoms): 4,135 to 7,610 s each on 16 vCPUs (AMD EPYC, Intel Xeon).", "PBEsol single points without a core hole and with each, in VASP, from a semilocal warm-up, 4 runs (215 to 216 atoms): 805 to 2,533 s each on 16 vCPUs (AMD EPYC, Intel Xeon).", "PBEsol single point without a core hole, in VASP, from a semilocal warm-up (216 atoms): 450 s on 16 vCPUs (AMD EPYC)."]}